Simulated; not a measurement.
{"formula": "As2O5", "space_group": "P4_12_12", "property": "surface energy and band edges", "of": {"face": "(1 1 0)", "terminations": ["2 O (out of AsO2), with As (out of AsO2) at 0.91 Å and 2 O at 1.90 Å beneath it as cut", "2 O (out of AsO2), with As (out of AsO2) at 0.91 Å and 2 O at 1.89 Å beneath it as cut"]}, "method": {"name": "r²SCAN on a slab, with HSE06 for the band edges that are marked so", "program": "dft", "known_error": "We haven't tested such a face's values against measurement."}, "notes": ["The surface stress is rough: in our test on one face of a metal, it went from 0.8 to 1.9 N/m with the mesh and the thickness.", "The cut isn't flat, but goes round some atoms.", "The cut breaks 7.1 As–O (1.85 Å) bonds per nm², for the two new faces together.", "The slab's two sides differ, so its energy and stress are their means, and any pair of numbers is in the order of the terminations.", "The slab is bare and stoichiometric. A learned potential (PET-OMat) chose its cut and starting positions, from which r²SCAN relaxed it, with its middle held. A reconstruction may have been missed.", "The remaining notes are on the crystal's structure and ground state.", "A measured crystal that otherwise matches it is reported with a distortion to a lower symmetry, which the calculated one lacks.", "The gap in r²SCAN is typically 20 to 30% too narrow, by our tests."], "caution": "Some of these results are doubtful; see the notes after them.", "structure": {"cell": {"a": 8.609, "c": 4.634}, "sites": [["As", "4a", 0.0978, 0.0978, 0], ["As", "4a", 0.7159, 0.7159, 0], ["O", "4a", 0.4444, 0.4444, 0], ["O", "8b", 0.0244, 0.7552, 0.6742], ["O", "8b", 0.1554, 0.264, 0.7692]], "relaxed_in": "r²SCAN", "starting_structure": "a measured one from the Crystallography Open Database", "slab": {"atoms": 168, "thickness_A": 18.3, "surface_cell": {"a": 9.27, "b": 12.18, "gamma": 90.0}}}, "values": {"mean_surface_energy_J_per_m2": 1.12, "ionisation_energy_eV": null, "electron_affinity_eV": null, "mean_tensile_surface_stress_averaged_over_directions_N_per_m": -0.7, "outer_atoms_move_out_from_slab_middle_A": [{"O": 0.15}, {"O": {"least": -0.43, "greatest": 0.42}}]}, "ground_state": {"method": "r²SCAN", "program": "dft", "energy_above_hull_meV_per_atom": 0, "magnetic_order": "none"}, "notes_on_the_results": {"notes": ["Once relaxed, the slab seems to have an electric field inside, which tilts its levels from one face to the other. So its levels are unreliable, and aren't given as values.", "Relaxing forms new O–O bonds of 1.42 Å, and doubles the face's cell.", "The slab has no gap, because its faces have states of their own or charge passes between them. Moments or a larger reconstruction could open a gap and lower the energy."]}, "run_times": {"this_property": ["The learned potential PET-OMat, first guess at the structure, which DFT may not use (28 atoms): 11 s on 4 vCPUs (AMD EPYC).", "The learned potential PET-OMat, screening and relaxations of candidate slabs, 4 runs: from 2.7 min (at most 128 atoms, 1 face) to 12 min (at most 128 atoms, 9 faces) on 16 vCPUs (AMD EPYC), summing to 31 min.", "r²SCAN relaxation in a fixed cell, 10 runs (cell with vacuum): from 25 s (56 atoms, 8 k-points, 6 steps) to 6.5 min (140 atoms, 20 k-points, 8 steps) on 16 vCPUs (AMD EPYC), summing to 25 min.", "r²SCAN single point, 12 runs: from 23 s (56 atoms, 15 k-points, cell with vacuum) to 6.8 min (168 atoms, 30 k-points, cell with vacuum) on 16 vCPUs (AMD EPYC), summing to 27 min.", "r²SCAN single point, 3 runs: from 18 s (28 atoms, 45 k-points) to 51 s (56 atoms, 6 k-points, cell with vacuum) on 4 vCPUs (AMD EPYC), summing to 1.9 min.", "r²SCAN single point with band energies, 3 runs (cell with vacuum): from 1.7 min (84 atoms, 15 k-points, bands at 22 k-points) to 7.2 min (140 atoms, 42 k-points, bands at 14 k-points) on 16 vCPUs (AMD EPYC), summing to 11 min.", "r²SCAN single point with band energies (28 atoms, 45 k-points, bands at 1 k-point): 19 s on 4 vCPUs (AMD EPYC).", "HSE06 single point (28 atoms, 45 k-points): 35 s on 16 vCPUs (AMD EPYC).", "HSE06 single point, 4 runs (cell with vacuum): from 77 s (56 atoms, 6 k-points) to 13 min (112 atoms, 6 k-points) on 16 vCPUs (AMD EPYC), summing to 27 min.", "Together these used 33 vCPU-hours.", "These runs were for 4 cuts of its faces together."]}}